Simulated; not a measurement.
{"formula": "CaRu2As2", "space_group": "I4/mmm", "property": "phonon spectrum", "method": {"name": "harmonic phonons by finite displacements in r²SCAN", "program": "The DFT code for the forces and phonopy 4.13 for the interpolation, with our own scripts for the force constants and sums", "known_error": "In our tests on crystals that r²SCAN makes metals without moments, the entropy at 298 K was typically 2% from the measured one and at worst 13% too low (13 crystals), the highest optical frequency at Γ, without any longitudinal shift, typically 4% and at worst 14% (14), and the zone's boundary wasn't tested."}, "notes": ["The force constants are from frozen waves at 10 distinct wavevectors, on a superlattice that is at least 11 Å across.", "The electrons are smeared by 0.15 eV, which weakens any anomaly that comes from the Fermi surface.", "The sums over the modes are given whether or not the crystal survives to each temperature, and leave out anharmonicity, thermal expansion and the electrons' part.", "The k-points can move a metal's low modes far: in our tests a denser mesh raised one by half in one metal, and made a large imaginary one real in another.", "An instability that the Fermi surface causes between the calculated wavevectors could be missed, as could a weak one to a uniform strain.", "The Debye temperature is that of a Debye spectrum with the same mean frequency, and can lie far from the usual one, which rests on the sound waves.", "The dispersion's lines are in the reciprocal axes of the conventional cell, and run from Γ up to the wave that doubles the primitive cell. A point with * is interpolated, which is least sure for the lowest branches, and can make a real mode imaginary.", "Wavevectors q are in the reciprocal axes of the conventional cell."], "structure": {"cell": {"a": 4.179, "c": 10.365}, "sites": [["Ca", "2a", 0, 0, 0], ["Ru", "4d", 0, 0.5, 0.25], ["As", "4e", 0, 0, 0.3664]], "relaxed_in": "r²SCAN", "starting_structure": "a calculated one from the Materials Project"}, "values": {"has_imaginary_modes": false, "highest_frequency_cm-1": 288, "optical_frequencies_at_gamma_cm-1": [137, 137, 144, 152, 152, 161, 242, 253, 254, 254, 279, 279], "frequencies_at_zone_boundary_cm-1": {"q = (0, 0, 1)": [52, 52, 85, 128, 128, 148, 149, 149, 163, 225, 242, 242, 273, 281, 281], "q = (1/2, 0, 1/2)": [81, 84, 118, 119, 140, 150, 154, 180, 193, 239, 249, 254, 262, 265, 272], "q = (1/2, 1/2, 0)": [84, 97, 133, 144, 145, 156, 162, 174, 175, 239, 241, 251, 254, 269, 283]}, "dispersion_cm-1": {"(ζ, 0, 0)": {"ζ = 0": [0, 0, 0, 137, 137, 144, 152, 152, 161, 242, 253, 254, 254, 279, 279], "ζ = 1/4*": [52, 68, 93, 138, 140, 146, 154, 156, 176, 239, 247, 258, 262, 272, 274], "ζ = 1/2": [79, 93, 113, 125, 140, 151, 156, 180, 196, 241, 246, 256, 262, 265, 270], "ζ = 3/4*": [69, 83, 95, 132, 140, 147, 149, 161, 173, 221, 251, 256, 256, 275, 283], "ζ = 1": [52, 52, 85, 128, 128, 148, 149, 149, 163, 225, 242, 242, 273, 281, 281]}, "(ζ, ζ, 0)": {"ζ = 0": [0, 0, 0, 137, 137, 144, 152, 152, 161, 242, 253, 254, 254, 279, 279], "ζ = 1/8*": [35, 42, 79, 133, 140, 149, 151, 160, 163, 239, 249, 254, 262, 273, 278], "ζ = 1/4": [62, 74, 130, 132, 148, 151, 155, 156, 181, 236, 246, 253, 260, 275, 276], "ζ = 3/8*": [83, 84, 138, 140, 144, 154, 163, 167, 182, 237, 246, 249, 253, 272, 282], "ζ = 1/2": [84, 97, 133, 144, 145, 156, 162, 174, 175, 239, 241, 251, 254, 269, 283]}, "(0, 0, ζ)": {"ζ = 0": [0, 0, 0, 137, 137, 144, 152, 152, 161, 242, 253, 254, 254, 279, 279], "ζ = 1/4*": [19, 19, 32, 135, 135, 144, 152, 152, 162, 240, 252, 252, 255, 279, 279], "ζ = 1/2": [36, 36, 59, 132, 132, 146, 152, 152, 162, 235, 249, 249, 262, 280, 280], "ζ = 3/4*": [48, 48, 78, 129, 129, 148, 150, 150, 163, 228, 244, 244, 270, 280, 280], "ζ = 1": [52, 52, 85, 128, 128, 148, 149, 149, 163, 225, 242, 242, 273, 281, 281]}}, "density_of_states": {"bin_width_cm-1": 20, "percent_of_modes": [0, 0, 2, 5, 7, 3, 11, 17, 9, 4, 0, 5, 19, 13, 4]}, "mean_frequency_cm-1": 182, "mean_frequency_by_element_cm-1": {"Ca": 146, "Ru": 180, "As": 202}, "debye_temperature_of_the_mean_frequency_K": 349, "widest_gap_cm-1": 23, "branch_groups": [{"branches": 9, "range_cm-1": [0, 198], "kinetic_energy_percent": {"Ru": 41, "Ca": 33, "As": 26}}, {"branches": 6, "range_cm-1": [221, 288], "kinetic_energy_percent": {"As": 61, "Ru": 38}}], "zero_point_energy_meV_per_atom": 33.9, "vibrational_free_energy_meV_per_atom": {"50 K": 33, "100 K": 30, "200 K": 14, "298 K": -14, "600 K": -141, "1000 K": -368}, "vibrational_entropy_J_per_K_mol_atoms": {"50 K": 2.6, "100 K": 9.5, "200 K": 22.3, "298 K": 31.2, "600 K": 48.0, "1000 K": 60.6}, "isochoric_heat_capacity_J_per_K_mol_atoms": {"50 K": 5.8, "100 K": 14.6, "200 K": 21.4, "298 K": 23.2, "600 K": 24.5, "1000 K": 24.8}, "isochoric_specific_heat_at_298_K_J_per_g_K": 0.296, "mean_on_site_force_constant_N_per_m": {"Ca": 52, "Ru": 225, "As": 202}, "rms_displacement_along_one_axis_at_298_K_Å": {"Ca": 0.1, "Ru": 0.072, "As": 0.073}, "rms_displacement_along_one_axis_at_0_K_Å": {"Ca": 0.055, "Ru": 0.034, "As": 0.037}, "rms_displacement_by_axis_at_298_K_Å": {"Ca": {"c": 0.096, "perpendicular to c": 0.102}, "Ru": {"c": 0.091, "perpendicular to c": 0.06}, "As": {"c": 0.08, "perpendicular to c": 0.07}}}, "ground_state": {"method": "r²SCAN", "program": "dft", "energy_above_hull_meV_per_atom": 0, "magnetic_order": "none"}, "notes_on_the_results": {"notes": ["The zone's boundary is listed only where a wave doubles the cell. The softest mode there has 57% of its kinetic energy on Ru and 43% on As, and moves the atoms mostly perpendicular to c."]}, "run_times": {"this_property": ["r²SCAN single point (5 atoms, 1,152 k-points): 10 s on 4 vCPUs (AMD EPYC).", "r²SCAN single point, 35 runs: from 13 s (5 atoms, 1,152 k-points) to 2.9 min (20 atoms, 288 k-points) on 16 vCPUs, summing to 36 min.", "phonopy, phonon spectrum and thermal properties from given force constants (5 atoms): 1 s on 4 vCPUs (Intel Xeon).", "phonopy, phonon density of states from given force constants (5 atoms): 2 s on 4 vCPUs (Intel Xeon).", "phonopy, phonon dispersion from given force constants (5 atoms): 2 s on 4 vCPUs (Intel Xeon).", "Together these used 9.7 vCPU-hours."]}}